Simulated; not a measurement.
{"fragment": "N(CH3)2", "formula": "C2H6N", "covered_by": "Si*, 14 in the cell, or 14.4 a nm²", "face": "CsCl-type RuSi(110)", "about": "Part of a network of reactions for the thermal atomic layer deposition of RuSi on itself. The slab was cut from the crystal at rev-vdW-DF2's lattice (a = 2.931 Å), and is 6.3 Å thick, with its lowest 50% of atoms held and Ru and Si outermost. In rev-vdW-DF2 it had the lowest surface energy of 8 endings of 5 low-index faces that aren't polar, each in its smallest cell, at chemical potentials midway between those of the film's equilibria with its two neighbouring solids. In rev-vdW-DF2's tests of this slab with Cl, CO and an adatom, a finer k-mesh than the energies' moved an energy of adsorption by up to 0.03 eV (1.5%), a wider cell (where the site was the same) by 0.02 eV (1.1%), and more held layers by 0.04 eV (2.2%), where the percentages are of those energies' mean size. The film is taken to be this form of the crystal, though it may grow in another, or be amorphous.", "method": "Plane-wave PAW DFT in our DFT code. rev-vdW-DF2 made the structures and vibrations, from starts that learned potentials proposed, and r²SCAN+rVV10, optB88-vdW and RPBE are single points on those structures. optB88-vdW is close kin to rev-vdW-DF2, so their agreement shows little. RPBE has no dispersion, so it binds large fragments too weakly, to the slab and to each other. A star marks what is adsorbed. Energies are electronic, with no zero-point energy unless they say so. PET-MAD ran with D3 dispersion. The slab is Ru32Si32, with its lowest 32 atoms held, in a cell of 0.97 nm² by 25 Å, with a dipole correction. Its k-mesh is 2×2 shifted for structures and 3×3 for energies, which are extrapolated from a Gaussian smearing of 0.2 eV. Each energy had a search for lower electronic states. rev-vdW-DF2's also tested for a magnet, and the other methods have spin only where it found one. In a bond or a structure the slab's atoms are marked (s) and the layer's (l), and z is from the slab's highest atom under the layer alone. Atoms count as bonded within 1.22 times the sum of their covalent radii plus 0.1 Å, and hollows of different stacking aren't told apart. Wavenumbers are with the slab held still, so by the reduced mass the stretch of a bond to one of its atoms is too low, by up to about half where that atom is much the lighter. The layer is held still too, so the stretch of a heavy atom's bond to one of its light atoms can be several times too low. The layer serves as the surface. Its atoms stay near their places in the lowest arrangement found in which all touch the slab, and none of the slab's moves by over about 1.8 Å. Each energy is taken against that layer alone. Whatever the equation names is added to the whole layer. Whether such a layer would form, or last at a process's temperature, isn't tested here.", "the_layer_alone_in_rev-vdW-DF2": {"copies_by_their_bonds": {"Si to 1 Ru and 1 Si": 10, "Si to 2 Ru and 1 Si": 4}, "contacts_of_bonding_length_between_copies": {"Si–Si": 22}}, "known_errors": ["Against 9 binding energies of H, O and small molecules on Ru, Rh and Ir, derived from measurements, the mean absolute error was 0.33 eV (29% of the mean size) in rev-vdW-DF2, 0.49 (43%) in r²SCAN+rVV10, 0.33 (29%) in optB88-vdW and 0.29 (25%) in RPBE. In rev-vdW-DF2, all of them were too strong. RPBE's error is mostly that of NH₃ and two alkanes, which it binds too weakly or not at all. In rev-vdW-DF2, 7 differences between them of over 0.2 eV (0.61 on average) were 25% off, and 100% had the right sign. So rev-vdW-DF2 missed our pass mark (0.2 eV and 25%, with differences under 50% off and 85% right in sign). Trends between faces are barely tested. No measured case had a halogen, a precursor or a large ligand, or was on Mo or a compound.", "That check is of clean faces. Among spectators only two values were checked, water's binding among O on Ru and CO's barrier to burning among O on Rh (with 0.44 of a layer, against the measured 0.5), and the mean absolute error was 0.18 eV (20% of the mean size) in rev-vdW-DF2, 0.33 (37%) in r²SCAN+rVV10, 0.18 (21%) in optB88-vdW and 0.27 (30%) in RPBE. These are too few for a pass.", "A lower arrangement may exist. A fragment that is no step's reactant has seldom had such a start.", "Of 161 random states and tops on covered faces, a search twice as long from another seed found one lower by over 0.1 eV for 29 (18%), by 1.12 eV at most, and only a higher one for 25. It found one for 1 of the 2 that had none.", "In 14 random cases with no spin in the narrower cells, VASP's r²SCAN+rVV10 gave the saddles' heights over their two ends within 0.008 eV of this program's on average (1.0% of their mean size), and 0.04 eV at worst."], "search": "The learned potential PET-MAD relaxed 112 starts, and then 64 changes to the lowest. Another learned potential relaxed the lowest again, with more starts. DFT relaxed 5 of the proposed structures.", "reaction": "2 CH4(g) + NH3(g) → N(CH3)2* + 2.5 H2(g)", "its_energy_eV": {"covered": {"rev-vdW-DF2": 1.05, "r²SCAN+rVV10": 1.28, "optB88-vdW": 0.98, "RPBE": 1.83, "range": "0.85 eV, 66% of their mean size (0.30 eV without RPBE)", "signs": "agree"}, "clean": {"rev-vdW-DF2": 1.49, "r²SCAN+rVV10": 1.71, "optB88-vdW": 1.39, "RPBE": 2.69}}, "rise_from_the_clean_face_eV": {"rev-vdW-DF2": -0.44, "r²SCAN+rVV10": -0.43, "optB88-vdW": -0.4, "RPBE": -0.85, "range": "0.45 eV, 85% of their mean size (0.04 eV without RPBE)", "signs": "agree"}, "in_rev-vdW-DF2": {"bonded": "N to 1 Si", "bonded_on_the_clean_face": "N to 1 Ru and 1 Si", "bonds_to_the_slab_Å": {"N5–Si(l)": [1.73]}, "own_bonds_Å": {"C1–H2": 1.11, "C1–H3": 1.1, "C1–H4": 1.1, "C1–N5": 1.46, "N5–C6": 1.45, "C6–H7": 1.1, "C6–H8": 1.11, "C6–H9": 1.11}, "bader_charge_e": -0.72, "bader_charges_e": {"C1": 0.34, "H2": -0.0, "H3": 0.0, "H4": 0.01, "N5": -1.44, "C6": 0.35, "H7": 0.01, "H8": 0.0, "H9": -0.0}, "work_function_eV": {"the_layer_alone": 4.31, "with_it": 3.83}, "structure_Å": "C1 0.00 0.00 5.60; H2 -0.39 0.89 6.14; H3 0.26 -0.77 6.36; H4 -0.81 -0.40 4.97; N5 1.16 0.33 4.80; C6 2.27 0.86 5.57; H7 3.13 1.10 4.92; H8 2.61 0.12 6.32; H9 1.98 1.78 6.11; Si(l) 1.06 0.33 3.07"}, "doubts": ["Some of these results are doubtful; see the notes after them."], "notes_on_the_results": {"doubts": ["N(CH3)2* moves an atom of the slab or the layer by 0.93 Å, so it doesn't simply lie on the face as that was cut."]}, "run_times": ["a search for a fragment's layers with the learned potential PET-MAD (84 atoms): 1,604 s on 16 vCPUs (AMD EPYC).", "anneals by molecular dynamics, and relaxations with a learned potential, and not DFT (78 atoms): 102 s on one shared H100.", "relaxations with a learned potential, and not DFT, 2 runs (78 to 87 atoms): 2 to 22 s each on one shared H100.", "rev-vdW-DF2 relaxation of a slab in our DFT code, 10 runs (78 to 87 atoms): 53 to 319 s each on 16 vCPUs (AMD EPYC, Intel Xeon).", "rev-vdW-DF2 single point on a slab in our DFT code, with a search for lower electronic states, 4 runs (78 to 87 atoms): 32 to 308 s each on 16 vCPUs (AMD EPYC, Intel Xeon).", "a search for a fragment's poses with the learned potential PET-MAD (87 atoms): 526 s on 16 vCPUs (AMD EPYC).", "r²SCAN+rVV10 single point on a slab in our DFT code, with a search for lower electronic states, 2 runs (78 to 87 atoms): 114 to 297 s each on 16 vCPUs (AMD EPYC, Intel Xeon).", "optB88-vdW single point on a slab in our DFT code, with a search for lower electronic states, 2 runs (78 to 87 atoms): 37 to 120 s each on 16 vCPUs (AMD EPYC, Intel Xeon).", "RPBE single point on a slab in our DFT code, with a search for lower electronic states, 2 runs (78 to 87 atoms): 26 to 118 s each on 16 vCPUs (AMD EPYC, Intel Xeon).", "rev-vdW-DF2 force constants of an adsorbate by finite differences in our DFT code, 2 runs (87 atoms): 310 to 336 s each on 16 vCPUs (AMD EPYC, Intel Xeon)."]}